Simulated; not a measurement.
{"formula": "Li4NiSeO6", "space_group": "C2", "property": "band gap", "method": {"name": "HSE06, without phonons or spin–orbit coupling", "program": "dft", "known_error": "In our tests on 44 magnetic insulators of 3d metals, HSE06 missed the measured gap, mostly an edge of absorption, by 0.7 eV on average, and was usually too wide."}, "notes": ["The least direct gap is taken within one spin.", "HSE06's band edges were sought on its k-mesh, at points where the ground state's bands lie at or near their edges, and where its own levels pointed to a narrower gap. So a place that symmetry doesn't fix is usually taken from those bands, and is only rough.", "Excitations within a partly filled d shell can absorb light far below this gap.", "Coordinates of k are in the reciprocal axes of the conventional cell.", "The remaining notes are on the crystal's structure and ground state.", "r²SCAN+U can choose the wrong magnetic order, or give one to a crystal that really has none."], "caution": "The crystal's structure or ground state is in some doubt; see the notes after the results.", "structure": {"cell": {"a": 5.028, "b": 8.695, "c": 5.001, "beta": 110.12}, "sites": [["Li", "2a", 0, 0, 0], ["Li", "2a", 0, 0.3336, 0], ["Li", "2a", 0, 0.6549, 0], ["Li", "2b", 0, 0.1638, 0.5], ["Ni", "2b", 0, 0.8296, 0.5], ["Se", "2b", 0, 0.4963, 0.5], ["O", "4c", 0.2189, 0.6457, 0.7275], ["O", "4c", 0.2216, 0.4948, 0.2829], ["O", "4c", 0.2263, 0.3503, 0.727]], "relaxed_in": "r²SCAN+U (U = 2.4 eV on Ni)", "starting_structure": "a calculated one from the Open Quantum Materials Database"}, "values": {"band_gap_eV": 3.88, "gap_type": "indirect", "valence_top_at": "near k = (0.44, 0, −0.56)", "conduction_bottom_at": "Γ", "least_direct_gap_eV": 3.96, "least_direct_gap_at": "Γ", "sizes_of_the_largest_moments_within_atomic_spheres_μB": {"Ni": 1.69}}, "ground_state": {"method": "r²SCAN+U", "program": "dft", "energy_above_hull_meV_per_atom": 0, "band_gap_eV": 2.68, "magnetic_order": "ferromagnetic", "kind_of_order_is_decided_in_this_method": false}, "notes_on_the_results": {"notes": ["Both edges belong to the majority spin.", "The remaining notes are on the crystal's structure and ground state.", "The magnetic order is undecided, since the lowest states are too close to rank with confidence."]}, "run_times": {"this_property": ["HSE06 single point with band energies (12 atoms, 4×4×4 k-mesh, bands at 2 k-points, spin-polarised): 28 s on 16 vCPUs (Intel Xeon)."]}}